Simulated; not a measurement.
{"formula": "Tb5O4(SeO3)2Cl3", "space_group": "C2/m", "property": "orbital make-up of the electronic states", "method": {"name": "r²SCAN, with Löwdin's projections of the states", "program": "our DFT code", "known_error": "In our tests on 61 crystals, our DFT code and VASP agreed within 0.05 eV on a centre and 1 point on a share nine times in ten, but another choice of orbitals often changes a share by 10 to 60% of itself, and typically moves a centre by 0.1 eV, or by 0.3 for an early metal's d and 0.7 for a metal's p."}, "notes": ["Our DFT code projects the states on free atoms' orbitals, made orthogonal by Löwdin's method, and our own script averages over energy, so counts and shares are approximate.", "A shell's centre is the mean energy of the middle 80% of its filled states, over all its element's atoms, and its marks are the means around their 10% and 90% points. Its count includes its share of the bonds, so a formally empty shell has one too.", "What a shell has below the lowest energy that is counted, as in the 2s bands of N, O and F, is left out, so its count can be short.", "Energies are from the valence-band top, and states are counted down to −12 eV. A shell may have gaps between its marks, so its centre is a mean and needn't be a level. Weight in a distant band can pull a mark far out, and the centre too.", "The shares of the highest filled and the lowest empty state are means over any states that are degenerate with them. Those within 0.3 eV can differ, since a flatter band nearby can outweigh that state.", "The rest of the states lies in shells that aren't named, such as most elements' outer s, or in no orbital, as between the atoms. Most metals' empty p shells aren't projected on, so their neighbours' counts and shares take in part of that weight.", "The d shell of Tb is wide enough to take in part of the neighbours' states, so its weight in the filled states can be too high.", "These states are calculated without spin–orbit coupling, which would split Se 4p.", "The remaining notes are on the crystal's structure and ground state.", "Tb is calculated as trivalent, with its 4f electrons held in the core, so their moment and levels are left out. Its PAW file is pslibrary's, regenerated with an added f projector that was set by agreement with VASP.", "Tb's filled 4f level can really lie above the anions' bands, and narrow the gap greatly.", "The gap in r²SCAN is usually too narrow, unless a real 4f level lies inside it."], "values": {"filled_shells": {"Tb 5d": {"electrons_per_atom": 1.2, "centre_eV": -2.45, "lower_mark_eV": -5.0, "upper_mark_eV": -1.0}, "Se 4p": {"electrons_per_atom": 2.1, "centre_eV": -5.26, "lower_mark_eV": -6.4, "upper_mark_eV": -1.6}, "Cl 3p": {"electrons_per_atom": 5.5, "centre_eV": -1.32, "lower_mark_eV": -2.7, "upper_mark_eV": -0.5}, "O 2p": {"electrons_per_atom": 4.9, "centre_eV": -2.37, "lower_mark_eV": -5.6, "upper_mark_eV": -0.6}}, "shares_within_0.3_eV_of_the_valence_band_top_percent": {"O 2p": 83, "Cl 3p": 10, "Tb 5d": 4, "the rest": 2}, "shares_within_0.3_eV_of_the_conduction_band_bottom_percent": {"Se 4p": 43, "Tb 5d": 24, "O 2p": 17, "Cl 3p": 1, "the rest": 16}, "shares_of_the_highest_filled_state_percent": {"O 2p": 90, "Tb 5d": 5, "Cl 3p": 3, "the rest": 2}, "shares_of_the_lowest_empty_state_percent": {"Se 4p": 50, "Tb 5d": 18, "O 2p": 16, "the rest": 17}}, "structure": {"cell": {"a": 12.186, "b": 5.455, "c": 9.811, "beta": 90.62}, "sites": [["Tb", "2a", 0, 0, 0], ["Tb", "4i", 0.2876, 0, 0.8961], ["Tb", "4i", 0.4012, 0, 0.235], ["Se", "4i", 0.0923, 0, 0.3159], ["Cl", "2d", 0, 0.5, 0.5], ["Cl", "4i", 0.1641, 0, 0.6497], ["O", "4i", 0.2257, 0, 0.2843], ["O", "8j", 0.0563, 0.2375, 0.2048], ["O", "8j", 0.1441, 0.2543, 0.9408]], "relaxed_in": "r²SCAN", "starting_structure": "a calculated one from the Materials Project"}, "ground_state": {"method": "r²SCAN", "program": "our DFT code", "energy_above_hull_meV_per_atom": 1, "magnetic_order_without_4f_moments": "none"}, "run_times": {"this_property": ["Our DFT code, r²SCAN single point with density of states (20 atoms, 75 k-points, 726-point k-mesh for the density of states): 44 s on 16 vCPUs (AMD EPYC)."]}}